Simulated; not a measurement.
{"formula": "NaCaScF6", "space_group": "P4_2nm", "property": "band gap", "method": {"name": "HSE06, without phonons or spin–orbit coupling, but for the values that name the coupling", "program": "dft"}, "structure": {"cell": {"a": 5.051, "c": 10.167}, "sites": [["Na", "2a", 0, 0, 0], ["Ca", "2a", 0, 0, 0.3312], ["Sc", "2a", 0, 0, 0.6656], ["F", "4c", 0.1846, 0.1846, 0.5143], ["F", "4c", 0.1884, 0.1884, 0.8145], ["F", "4c", 0.2165, 0.2165, 0.1695]], "relaxed_in": "r²SCAN", "starting_structure": "a calculated one from the Alexandria database"}, "values": {"band_gap_eV": 9.25, "gap_type": "direct", "valence_top_at": "Γ", "conduction_bottom_at": "Γ", "least_direct_gap_eV": 9.25, "band_gap_with_spin_orbit_eV": 9.25}, "ground_state": {"method": "r²SCAN", "program": "dft", "energy_above_hull_meV_per_atom": 25, "band_gap_eV": 7.58, "magnetic_order": "none"}, "notes_on_the_results": {"notes": ["Spin–orbit coupling doesn't change the gap in r²SCAN on this structure, and so is taken not to change HSE06's."], "on_the_method": {"known_error": "In our tests on 19 halides to which it gave over 6 eV, HSE06 was 2 eV narrower than the measured gap on average."}}, "run_times": {"this_property": ["HSE06 single point with band energies (18 atoms, 18 k-points, bands at 4 k-points): 8 s on 16 vCPUs (AMD EPYC).", "r²SCAN+SOC single point with band energies (18 atoms, 75 k-points, with a search for the band edges over many further k-points): 27 s on 16 vCPUs (AMD EPYC).", "Together these used 9.3 vCPU-minutes.", "Of these, the runs added for a study of the band edges with spin–orbit coupling (methods run: r²SCAN+SOC) used 7.2 vCPU-minutes.", "A calculation may also rest on runs that weren't added for it."]}}